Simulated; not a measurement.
{"fragment": "SiH3CH3", "formula": "SiCH6", "covered_by": "PF3*, 7 in the cell, or 4.4 a nm²", "face": "PtSi(011)", "about": "Part of a network of reactions for the thermal atomic layer deposition of PtSi on itself. The slab was cut from the crystal at rev-vdW-DF2's lattice (a = 5.657, b = 3.626, c = 5.967 Å), and is 8.2 Å thick, with its lowest 50% of atoms held and Si outermost. In rev-vdW-DF2 it had the lowest surface energy of 37 endings of 9 low-index faces that aren't polar, each in its smallest cell, at chemical potentials midway between those of the film's equilibria with its two neighbouring solids. In rev-vdW-DF2's tests of this slab with Cl, CO and an adatom, a finer k-mesh than the energies' moved an energy of adsorption by up to 0.02 eV (1.4%), and more held layers by 0.11 eV (9.7%), where the percentages are of those energies' mean size.", "method": "Plane-wave PAW DFT in our DFT code. rev-vdW-DF2 made the structures and vibrations, from starts that learned potentials proposed, and r²SCAN+rVV10, optB88-vdW and RPBE are single points on those structures. optB88-vdW is close kin to rev-vdW-DF2, so their agreement shows little. RPBE has no dispersion, so it binds large fragments too weakly, to the slab and to each other. A star marks what is adsorbed. Energies are electronic, with no zero-point energy unless they say so. PET-MAD ran with D3 dispersion. The slab is Pt48Si48, with its lowest 48 atoms held, in a cell of 1.58 nm² by 30 Å, with a dipole correction. Its k-mesh is 2×2 shifted for structures and 2×2 shifted for energies, which are extrapolated from a Gaussian smearing of 0.2 eV. Each energy had a search for lower electronic states. rev-vdW-DF2's also tested for a magnet, and the other methods have spin only where it found one. In a bond or a structure the slab's atoms are marked (s) and the layer's (l), and z is from the slab's highest atom under the layer alone. Atoms count as bonded within 1.22 times the sum of their covalent radii plus 0.1 Å, and hollows of different stacking aren't told apart. Wavenumbers are with the slab held still, so by the reduced mass the stretch of a bond to one of its atoms is too low, by up to about half where that atom is much the lighter. The layer is held still too, so the stretch of a heavy atom's bond to one of its light atoms can be several times too low. The layer's copies are spectators, and whatever the equation names is added to them. Every structure has that same count, which stay whole on the slab but are arranged anew, and its energy is taken against the layer alone, as its own search arranged it, which needn't be the lowest way. What is added can squeeze the spectators into the rest of a small cell, which can cost more than on a wide face at this coverage. Only a metal atom that is added, bare or in a complex, may bond to spectators, and not if one of its ligands is their like. Any other bond to one counts as another species, and so as another step. Whether such a layer would form, or last at a process's temperature, isn't tested here.", "the_layer_alone_in_rev-vdW-DF2": {"copies_by_their_bonds": {"P to 1 Pt": 3, "P to 1 Si": 2, "P to 2 Si": 2}}, "known_errors": ["Against 9 binding energies of H, O and small molecules on Ru, Rh and Ir, derived from measurements, the mean absolute error was 0.33 eV (29% of the mean size) in rev-vdW-DF2, 0.49 (43%) in r²SCAN+rVV10, 0.33 (29%) in optB88-vdW and 0.29 (25%) in RPBE. In rev-vdW-DF2, all of them were too strong. RPBE's error is mostly that of NH₃ and two alkanes, which it binds too weakly or not at all. In rev-vdW-DF2, 7 differences between them of over 0.2 eV (0.61 on average) were 25% off, and 100% had the right sign. So rev-vdW-DF2 missed our pass mark (0.2 eV and 25%, with differences under 50% off and 85% right in sign). Trends between faces are barely tested. No measured case had a halogen, a precursor or a large ligand, or was on Mo or a compound.", "That check is of clean faces. Among spectators only two values were checked, water's binding among O on Ru and CO's barrier to burning among O on Rh (with 0.44 of a layer, against the measured 0.5), and the mean absolute error was 0.18 eV (20% of the mean size) in rev-vdW-DF2, 0.33 (37%) in r²SCAN+rVV10, 0.18 (21%) in optB88-vdW and 0.27 (30%) in RPBE. These are too few for a pass.", "A lower arrangement may exist. A fragment that is no step's reactant has seldom had such a start.", "Of 161 random states and tops on covered faces, a search twice as long from another seed found one lower by over 0.1 eV for 29 (18%), by 1.12 eV at most, and only a higher one for 25. It found one for 1 of the 2 that had none.", "In 14 random cases with no spin in the narrower cells, VASP's r²SCAN+rVV10 gave the saddles' heights over their two ends within 0.008 eV of this program's on average (1.0% of their mean size), and 0.04 eV at worst."], "search": "The learned potential PET-MAD relaxed 56 starts, and then 32 changes to the lowest. The starts brought the free molecule down onto the layer or into a hole in it, or took its poses from the clean face, so a lower form may lie behind a barrier. Some were set aside, as a spectator rose out of contact with the slab (4 starts); a spectator broke up (2 starts). Another learned potential relaxed the lowest again. DFT relaxed 6 of the proposed structures.", "reaction": "SiH3CH3(g) → SiH3CH3*", "its_energy_eV": {"covered": {"rev-vdW-DF2": -0.34, "r²SCAN+rVV10": -0.33, "optB88-vdW": -0.47, "RPBE": 0.12, "range": "0.59 eV, 187% of their mean size (0.14 eV without RPBE)", "signs": "differ, but only by RPBE's"}, "clean": {"rev-vdW-DF2": -0.3, "r²SCAN+rVV10": -0.33, "optB88-vdW": -0.38, "RPBE": 0.17}}, "rise_from_the_clean_face_eV": {"rev-vdW-DF2": -0.04, "r²SCAN+rVV10": 0.0, "optB88-vdW": -0.09, "RPBE": -0.05, "range": "0.09 eV, of values near zero (0.09 eV without RPBE)", "signs": "too near zero to tell"}, "in_rev-vdW-DF2": {"bonded": "it lies clear of the slab", "bonded_on_the_clean_face": "no bond to the slab", "bonds_to_the_slab_Å": "none, and the nearest contact is 2.80 Å", "own_bonds_Å": {"C1–H2": 1.1, "C1–H3": 1.1, "C1–H4": 1.1, "C1–Si5": 1.88, "Si5–H6": 1.49, "Si5–H7": 1.51, "Si5–H8": 1.49}, "bader_charge_e": 0.04, "bader_charges_e": {"C1": -0.72, "H2": 0.03, "H3": 0.02, "H4": 0.02, "Si5": 2.65, "H6": -0.66, "H7": -0.66, "H8": -0.65}, "work_function_eV": {"the_layer_alone": 5.49, "with_it": 5.33}, "wavenumbers_cm-1": "38 42 61 65 71 123 221 500 515 685 849 862 890 920 926 1245 1412 1414 2052 2156 2166 2956 3029 3035", "to_the_nearest_spectators_Å": ["H2–F(l) 2.66", "H2–F(l) 3.18", "H6–F(l) 3.45"], "structure_Å": "C1 0.00 0.00 4.61; H2 0.83 -0.68 4.38; H3 0.30 1.02 4.32; H4 -0.16 -0.01 5.69; Si5 -1.56 -0.53 3.72; H6 -2.73 0.33 4.08; H7 -1.39 -0.43 2.22; H8 -1.90 -1.95 4.03; F(l) 2.09 -0.39 2.05; F(l) 2.17 -3.13 2.85; F(l) -5.54 1.52 2.49"}, "run_times": ["a search for a fragment's layers with the learned potential PET-MAD (144 atoms): 4,446 s on 16 vCPUs (AMD EPYC).", "anneals by molecular dynamics, and relaxations with a learned potential, and not DFT (124 atoms): 162 s on one shared H100.", "relaxations with a learned potential, and not DFT, 2 runs (124 to 132 atoms): 2 s each on one shared H100.", "rev-vdW-DF2 relaxation of a slab in our DFT code, 11 runs (124 to 132 atoms): 181 to 993 s each on 16 vCPUs (AMD EPYC, Intel Xeon).", "rev-vdW-DF2 single point on a slab in our DFT code, with a search for lower electronic states, 6 runs (124 to 132 atoms): 41 to 1,807 s each on 16 vCPUs (AMD EPYC, Intel Xeon).", "a search for a fragment's poses with the learned potential PET-MAD (104 atoms): 218 s on 16 vCPUs (AMD EPYC).", "a search for a fragment's poses among spectators with the learned potential PET-MAD (132 atoms): 529 s on 16 vCPUs (AMD EPYC).", "r²SCAN+rVV10 single point on a slab in our DFT code, with a search for lower electronic states, 3 runs (124 to 132 atoms): 218 to 461 s each on 16 vCPUs (AMD EPYC, Intel Xeon).", "optB88-vdW single point on a slab in our DFT code, with a search for lower electronic states, 3 runs (124 to 132 atoms): 49 to 76 s each on 16 vCPUs (AMD EPYC).", "RPBE single point on a slab in our DFT code, with a search for lower electronic states, 3 runs (124 to 132 atoms): 41 to 75 s each on 16 vCPUs (AMD EPYC).", "rev-vdW-DF2 force constants of an adsorbate by finite differences in our DFT code, 2 runs (132 atoms): 1,983 to 2,303 s each on 16 vCPUs (Intel Xeon)."]}